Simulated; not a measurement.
{"formula": "WRu2", "space_group": "C2/m", "property": "orbital make-up of the electronic states", "method": {"name": "r²SCAN, with Löwdin's projections of the states", "program": "our DFT code", "known_error": "In our tests on 61 crystals, our DFT code and VASP agreed within 0.05 eV on a centre and 1 point on a share nine times in ten, but another choice of orbitals often changes a share by 10 to 60% of itself, and typically moves a centre by 0.1 eV, or by 0.3 for an early metal's d and 0.7 for a metal's p."}, "notes": ["Our DFT code projects the states on free atoms' orbitals, made orthogonal by Löwdin's method, and our own script averages over energy, so counts and shares are approximate.", "A shell's centre is the mean energy of the middle 80% of its filled states, over all its element's atoms, and its marks are the means around their 10% and 90% points. Its count includes its share of the bonds, so a formally empty shell has one too.", "Energies are from the Fermi level, and states are counted down to −12 eV, or −17 for W 5d. A shell may have gaps between its marks, so its centre is a mean and needn't be a level. Weight in a distant band can pull a mark far out, and the centre too.", "Densities of states are of both spins, and are converged to about 5%, except beside narrow peaks and in dips. Those at the Fermi level are averaged over about 0.1 eV, so beside a steep edge they take in its tail.", "The rest of the states lies in shells that aren't named, such as most elements' outer s, or in no orbital, as between the atoms. Most metals' empty p shells aren't projected on, so their neighbours' counts and shares take in part of that weight.", "These states are calculated without spin–orbit coupling, which would split W 5d."], "structure": {"cell": {"a": 9.983, "b": 2.747, "c": 6.497, "beta": 105.03}, "sites": [["W", "4i", 0.186, 0, 0.1522], ["Ru", "4i", 0.1369, 0, 0.5272], ["Ru", "4i", 0.466, 0, 0.1939]], "relaxed_in": "r²SCAN", "starting_structure": "a calculated one from the Alexandria database"}, "values": {"filled_shells": {"W 5d": {"electrons_per_atom": 4.8, "centre_eV": -3.01, "lower_mark_eV": -5.5, "upper_mark_eV": -0.7}, "Ru 4d": {"electrons_per_atom": 7.2, "centre_eV": -3.01, "lower_mark_eV": -5.4, "upper_mark_eV": -0.8}}, "states_at_the_fermi_level_per_eV_per_atom": 0.69, "mean_states_per_eV_per_atom_in_ranges_from_the_fermi_level": {"−1.5 to 0 eV": 1.1, "−0.3 to 0 eV": 0.68, "0 to 0.3 eV": 0.7, "0 to 1.5 eV": 0.78}, "shares_at_the_fermi_level_percent": {"Ru 4d": 61, "W 5d": 29, "the rest": 10}, "states_at_the_fermi_level_per_eV_per_atom_of_its_element": {"W 5d": 0.61, "Ru 4d": 0.63}}, "ground_state": {"method": "r²SCAN", "program": "our DFT code", "energy_above_hull_meV_per_atom": 62, "magnetic_order": "none"}, "notes_on_the_results": {"notes": ["Within 1.5 eV of the Fermi level the density of states, per eV and atom and averaged over about 0.1 eV, is highest (1.47) at −1.35 eV. Within 1.5 eV of the Fermi level it is lowest (0.67) at −0.30 eV."]}, "run_times": {"this_property": ["Our DFT code, r²SCAN single point with density of states (6 atoms, 1,014 k-points, 6,875-point k-mesh for the density of states): 65 s on 16 vCPUs (AMD EPYC)."]}}